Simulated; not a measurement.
{"formula": "La2ScTaO7", "space_group": "Imma", "property": "quasiparticle band gap", "method": {"name": "G₀W₀ from r²SCAN, without phonons or spin–orbit coupling, but for the values that name the coupling", "program": "dft", "known_error": "In our tests on 47 oxides of early transition metals, G₀W₀ from r²SCAN was nearly always too wide: by 0.3 eV on average against ten band gaps, and by 1.2 against 37 edges of absorption. With Ti, V or Cr that is probably partly because our basis is incomplete."}, "notes": ["r²SCAN puts the empty f levels of La among the d levels and mixes the two, which GW on fixed orbitals can't undo. Where those states form the conduction bottom, the gap can come out too wide. In our tests on eleven such crystals, a start from HSE06 gave from 0.7 eV less to 0.5 more than one from r²SCAN, and 0.2 less in the median, where in other wide gaps it gives 0.2 to 0.5 more.", "For the gap with spin–orbit coupling, each band edge is moved as the coupling moves it in r²SCAN.", "Excitons absorb light below this gap: by some tens of meV in a covalent semiconductor, by up to several tenths of an eV in an oxide, and by 1 to 4 eV where molecular ions or separate groups, such as NO₂⁻ or VO₄³⁻, hold them.", "The DFT code gives the quasiparticle levels, and our own scripts extrapolate them in plane waves and k-points and interpolate them onto a denser mesh of k-points.", "Coordinates of k are in the reciprocal axes of the conventional cell."], "structure": {"cell": {"a": 7.511, "b": 7.59, "c": 10.667}, "sites": [["La", "4a", 0, 0, 0], ["La", "4c", 0.25, 0.25, 0.25], ["Sc", "4d", 0.25, 0.25, 0.75], ["Ta", "4b", 0, 0, 0.5], ["O", "4e", 0, 0.25, 0.1281], ["O", "4e", 0, 0.25, 0.4371], ["O", "4e", 0, 0.25, 0.8415], ["O", "16j", 0.1931, 0.0375, 0.624]], "relaxed_in": "r²SCAN", "starting_structure": "a guess, made by putting other elements into another crystal's structure, and relaxing or resizing it with learned potentials"}, "values": {"band_gap_eV": 5.56, "gap_type": "indirect, but nearly direct", "valence_top_at": "zone-boundary point k = (0, 0, 1)", "conduction_bottom_at": "Γ", "least_direct_gap_eV": 5.62, "least_direct_gap_at": "Γ", "numerical_error_eV": 0.07, "quasiparticle_weight_at_valence_top": 0.76, "quasiparticle_weight_at_conduction_bottom": 0.8, "gap_between_the_same_states_in_r²SCAN_eV": 3.99, "gap_between_the_same_states_with_bare_exchange_eV": 14.5, "band_gap_with_spin_orbit_eV": 5.45, "least_direct_gap_with_spin_orbit_eV": 5.5}, "ground_state": {"method": "r²SCAN", "program": "dft", "energy_above_hull_meV_per_atom": 0, "band_gap_eV": 3.97, "band_gap_with_spin_orbit_eV": 3.89, "magnetic_order": "none"}, "notes_on_the_results": {"notes": ["In r²SCAN the conduction-band bottom lies elsewhere, at the zone-boundary point k = (0.5, 0, 0.5). G₀W₀ puts the band there 0.09 eV above its own bottom.", "On 16 k-points, with the screening and the empty bands cut off at 100 eV, G₀W₀'s gap is an unconverged 5.27 eV. Extrapolating the mesh, from 8 and 16 points, changes that by 0.00 eV. Extrapolating the basis, by runs with harder PAW files and cutoffs of up to 260 eV on a coarser mesh, and by a remainder that is fitted to higher cutoffs in small cells, changes it by +0.29 eV. The numerical error is about ±0.07 eV, mostly from the basis."]}, "run_times": {"this_property": ["G₀W₀@r²SCAN quasiparticle energies with their ground state, 4 runs (22 atoms): from 11 s (1 k-point, 778 bands, 100 eV screening cutoff) to 67 s (2×2×2 k-mesh, 778 bands, 100 eV screening cutoff) on 4 vCPUs (Intel Xeon), summing to 2.3 min.", "G₀W₀@r²SCAN quasiparticle energies with their ground state, 2 runs (22 atoms): 37 s (16 k-points, 778 bands, 100 eV screening cutoff) and 50 s (1 k-point, 2,997 bands, 260 eV screening cutoff) on 16 vCPUs (Intel Xeon).", "r²SCAN single point with band energies (22 atoms, 3×3×3 k-mesh, bands at 1 k-point): 11 s on 4 vCPUs (Intel Xeon).", "r²SCAN+SOC single point with band energies (22 atoms, 3×3×3 k-mesh, with a search for the band edges over many further k-points): 20 s on 16 vCPUs (Intel Xeon).", "Together these used 38 vCPU-minutes."]}}